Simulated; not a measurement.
{"formula": "Hf2ON2", "space_group": "P1", "property": "relaxed structure and formation energy", "method": {"name": "r²SCAN", "program": "dft", "known_error": "On compounds other than oxides and halides in our tests, it missed measured formation enthalpies by 0.06 eV per atom and volumes by 1.6% on average. Its competing phases and elements may have used any of our builds. Put on one zero, their energies agreed within 0.13 meV per atom in nine of ten, but about one magnetic run in fifty ended in another state."}, "notes": ["A learned potential took the relaxation's first steps, and DFT finished it. No distortion of lower symmetry was looked for, except any that an order of spins or orbitals brings, so the crystal may be unstable against one.", "The values with spin–orbit coupling rest on a further run, with no atom moved. All the others leave it out.", "The hull is built from a list of measured and predicted phases of these elements, in the same method. Most of those were relaxed by a learned potential and then loosely by DFT, which in a few left the potential's cell as it was.", "In our tests the cohesive energies of 22 transition metals missed by 0.4 eV per atom on average, and a compound carries its elements' errors in proportion.", "A label such as Hf1 counts that element's sites, in the structure's order.", "The formation energy is relative to hcp Hf, O₂ molecules and N₂ molecules.", "The gap in r²SCAN is typically 20 to 30% too narrow, by our tests."], "values": {"formation_energy_eV_per_atom": -2.468, "energy_above_hull_meV_per_atom": 0, "cohesive_energy_eV_per_atom": 7.5, "band_gap_eV": 2.43, "gap_is_direct": false, "least_direct_gap_eV": 2.5, "density_g_per_cm3": 10.49, "volume_Å3_per_atom": 12.69, "magnetic_order": "none", "formation_energy_with_spin_orbit_eV_per_atom": -2.464, "band_gap_with_spin_orbit_eV": 2.42, "least_direct_gap_with_spin_orbit_eV": 2.5, "dimensions_of_bonding": 3, "is_polar": true, "nearest_neighbours_Å": {"Hf–N": 2.07, "Hf–O": 2.1}, "neighbours": {"Hf1, Hf6, Hf13 and Hf14": "4 N at 2.07 to 2.21 Å and 2 O at 2.20 to 2.30 Å", "Hf2, Hf7 and Hf8": "5 N at 2.09 to 2.25 Å and 1 O at 2.20 to 2.31 Å", "Hf3, Hf5, Hf9, Hf12 and Hf16": "4 N at 2.08 to 2.24 Å and 2 O at 2.13 to 2.25 Å", "Hf4": "2 O at 2.10 and 2.25 Å and 4 N at 2.12 to 2.27 Å", "Hf10 and Hf15": "3 N at 2.08 to 2.21 Å and 3 O at 2.11 to 2.20 Å", "Hf11": "3 N (1 at 2.09, 1 at 2.11 and 1 at 2.18 Å) and 3 O (1 at 2.13, 1 at 2.16 and 1 at 2.21 Å)", "O1, O2, O3, O4, O5, O6, O7 and O8": "4 Hf at 2.10 to 2.31 Å", "N1, N2, N3, N4, N6, N7, N8, N11, N12, N13 and N16": "4 Hf at 2.07 to 2.24 Å", "N5, N10 and N14": "4 Hf at 2.08 to 2.18 Å", "N9 and N15": "4 Hf at 2.10 to 2.27 Å"}, "shortest_distances_of_other_pairs_Å": {"Hf–Hf": 3.2}, "lowest_mixture_of_other_formulas": [{"formula": "Hf3O3N2", "space_group": "Cmc2_1", "share_of_atoms": 0.533, "formation_energy_eV_per_atom": -2.988, "structure_is_from": "our own calculations"}, {"formula": "Hf3N4", "space_group": "Pnma", "share_of_atoms": 0.467, "formation_energy_eV_per_atom": -1.873, "structure_is_from": "the Materials Project"}], "energy_above_that_mixture_meV_per_atom": 0}, "structure": {"cell": {"a": 8.689, "b": 8.705, "c": 8.704, "alpha": 109.6, "beta": 109.45, "gamma": 109.24}, "sites": [["Hf", "1a", 0, 0, 0], ["Hf", "1a", 0.0036, 0.509, 0.5024], ["Hf", "1a", 0.0485, 0.2622, 0.7332], ["Hf", "1a", 0.2193, 0.4714, 0.1884], ["Hf", "1a", 0.2426, 0.21, 0.4716], ["Hf", "1a", 0.2614, 0.7278, 0.9696], ["Hf", "1a", 0.2842, 0.9717, 0.7633], ["Hf", "1a", 0.4716, 0.1842, 0.2251], ["Hf", "1a", 0.4976, 0.427, 0.9391], ["Hf", "1a", 0.5028, 0.9376, 0.4332], ["Hf", "1a", 0.5329, 0.755, 0.7152], ["Hf", "1a", 0.7135, 0.4679, 0.6879], ["Hf", "1a", 0.7543, 0.712, 0.4826], ["Hf", "1a", 0.7638, 0.2411, 0.983], ["Hf", "1a", 0.7929, 0.9817, 0.2628], ["Hf", "1a", 0.966, 0.6921, 0.2267], ["O", "1a", 0.2181, 0.737, 0.2147], ["O", "1a", 0.2675, 0.2728, 0.2509], ["O", "1a", 0.4764, 0.4942, 0.7071], ["O", "1a", 0.5198, 0.995, 0.7045], ["O", "1a", 0.7063, 0.6915, 0.2039], ["O", "1a", 0.7351, 0.9845, 0.0087], ["O", "1a", 0.7841, 0.9939, 0.5165], ["O", "1a", 0.9798, 0.4867, 0.7519], ["N", "1a", 0.0088, 0.2545, 0.4631], ["N", "1a", 0.023, 0.7732, 0.5079], ["N", "1a", 0.0232, 0.9498, 0.2317], ["N", "1a", 0.2067, 0.9504, 0.9643], ["N", "1a", 0.2442, 0.1803, 0.7019], ["N", "1a", 0.2885, 0.71, 0.7361], ["N", "1a", 0.2988, 0.4987, 0.9874], ["N", "1a", 0.4777, 0.6789, 0.4401], ["N", "1a", 0.4879, 0.1847, 0.4888], ["N", "1a", 0.5248, 0.9567, 0.2013], ["N", "1a", 0.5279, 0.2348, 0.0209], ["N", "1a", 0.7202, 0.4496, 0.4306], ["N", "1a", 0.7634, 0.4649, 0.9413], ["N", "1a", 0.7921, 0.7531, 0.7483], ["N", "1a", 0.9758, 0.2032, 0.9232], ["N", "1a", 0.9959, 0.4529, 0.2464]], "relaxed_in": "r²SCAN", "before_relaxation": {"source": "a calculated one from the Materials Project", "space_group": "P1", "cell": {"a": 8.658, "b": 8.675, "c": 8.675, "alpha": 109.59, "beta": 109.45, "gamma": 109.25}, "sites": [["Hf", "1a", 0, 0, 0], ["Hf", "1a", 0.0034, 0.5088, 0.5022], ["Hf", "1a", 0.0483, 0.2619, 0.7323], ["Hf", "1a", 0.2187, 0.4707, 0.1876], ["Hf", "1a", 0.2429, 0.21, 0.4712], ["Hf", "1a", 0.2611, 0.7272, 0.9693], ["Hf", "1a", 0.2844, 0.9713, 0.7631], ["Hf", "1a", 0.4712, 0.1836, 0.2246], ["Hf", "1a", 0.4977, 0.4267, 0.9383], ["Hf", "1a", 0.5026, 0.9368, 0.4326], ["Hf", "1a", 0.5331, 0.7548, 0.7149], ["Hf", "1a", 0.7137, 0.4679, 0.6872], ["Hf", "1a", 0.7542, 0.7121, 0.4818], ["Hf", "1a", 0.7631, 0.24, 0.982], ["Hf", "1a", 0.793, 0.981, 0.2623], ["Hf", "1a", 0.9659, 0.6912, 0.226], ["O", "1a", 0.2178, 0.736, 0.2138], ["O", "1a", 0.2668, 0.272, 0.2501], ["O", "1a", 0.4769, 0.4941, 0.7068], ["O", "1a", 0.5199, 0.9943, 0.704], ["O", "1a", 0.7065, 0.6908, 0.2032], ["O", "1a", 0.7355, 0.9838, 0.0083], ["O", "1a", 0.7841, 0.9933, 0.5157], ["O", "1a", 0.9796, 0.4863, 0.7508], ["N", "1a", 0.009, 0.2542, 0.4627], ["N", "1a", 0.023, 0.7727, 0.5074], ["N", "1a", 0.0233, 0.9494, 0.2315], ["N", "1a", 0.2067, 0.95, 0.9642], ["N", "1a", 0.2443, 0.18, 0.7014], ["N", "1a", 0.2887, 0.7099, 0.7359], ["N", "1a", 0.2986, 0.4981, 0.9865], ["N", "1a", 0.4775, 0.6785, 0.4393], ["N", "1a", 0.4878, 0.1843, 0.488], ["N", "1a", 0.5248, 0.956, 0.2009], ["N", "1a", 0.5277, 0.234, 0.0202], ["N", "1a", 0.7198, 0.4494, 0.43], ["N", "1a", 0.7632, 0.4642, 0.9405], ["N", "1a", 0.7922, 0.7531, 0.7476], ["N", "1a", 0.9757, 0.203, 0.9226], ["N", "1a", 0.9954, 0.4521, 0.2457]]}}, "notes_on_the_results": {"notes": ["Through its 1 to 3 O and 3 to 5 N, each Hf shares edges with 6 Hf, and corners with 6 Hf (Hf–N/O–Hf 121 to 130°).", "No moments survive from a start with parallel spins.", "The band gap is indirect, from a point near k = (0.48, −0.47, 0.25) to Γ. The least direct gap lies at Γ. Here k is in the reciprocal axes of the conventional cell."]}, "run_times": {"relaxation_and_ground_state": ["The learned potential PET-MAD, first guess at the structure, which DFT may not use (40 atoms): 18 s on 4 vCPUs (AMD EPYC).", "r²SCAN single point, 3 runs (40 atoms): from 14 s (18 k-points) to 70 s (96 k-points) on 16 vCPUs (AMD EPYC), summing to 2.3 min.", "r²SCAN relaxation (40 atoms, 3×3×3 k-mesh, 6 steps): 49 s on 16 vCPUs (AMD EPYC).", "r²SCAN single point with band energies, 3 runs (40 atoms, 3×3×3 k-mesh): from 25 s (bands at 22 k-points) to 96 s (bands at 120 k-points) on 16 vCPUs (AMD EPYC), summing to 2.5 min.", "r²SCAN+SOC single point with band energies (40 atoms, 18 k-points, bands at 12 k-points): 1.8 min on 16 vCPUs (AMD EPYC).", "Together these used 2.0 vCPU-hours."]}}